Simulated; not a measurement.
{"formula": "MgCd7Te8", "space_group": "F-43m", "property": "band gap's change with temperature", "method": {"name": "the non-adiabatic theory of Allen, Heine and Cardona, with r²SCAN's electrons and harmonic phonons from displaced atoms in a supercell, and a learned potential's thermal expansion", "program": "VASP 6.6.1, with our DFT code for the Born charges, the electronic permittivity and the expansion's effect on the gap; UPET 0.3.1 for the learned potentials; phonopy 4.13.0 to test the phonons; and our own scripts for the force constants, the longest polar waves, Fröhlich's estimate and the expansion", "known_error": "In our tests on tetrahedral group IV, III–V and II–VI semiconductors, 12 slopes near 300 K were typically 12% off measurement, mostly too gentle, and 15 zero-point shifts 40% off (most against the values in Miglio et al., arXiv:2011.12765), mostly too large in size, but other crystals may err far more: in LiH the method missed nearly all of the gap's measured fall from 0 to 300 K."}, "notes": ["Each shift, and each change of the cell, is from the static crystal, whose atoms are at rest. A band edge's shift is positive upward in energy. The edges' wave vectors are the ground state's, and a real or warm crystal may order its valleys otherwise. Excitons, spin–orbit coupling and the phonons' anharmonicity are left out.", "The thermal expansion is by the quasi-harmonic approximation to first order, in the learned potential PET-OMAD, on a structure that the potential relaxed and DFT didn't. Its strains are put on the cell that is given, and DFT gives their effect on the gap.", "Such potentials' expansions are typically 10 to 20% off measurement, and sometimes far more.", "The phonons were calculated in one supercell, of 64 atoms and with one wave vector for its electrons, and interpolated to a mesh of 8×8×8, with a correction for longer polar waves.", "The interpolation has the atoms' dipoles but not their quadrupoles, which overstates the piezoelectric coupling to sound, and can steepen the gap's fall by a few hundredths of a meV/K.", "With Te, spin–orbit coupling can change an edge and its shift.", "The vibrations are calculated without rVV10, in the cell that was relaxed with it.", "Fröhlich's binding, αħω, is what the field of the polar phonons alone would give a carrier at its band edge, and is only for comparison. Its mass is the square of the mean of √m over directions and over the edge's bands, a polar phonon's energy from the edge.", "The gap at 300 K is the ground state's gap without spin–orbit coupling plus the shift, so it has that gap's error.", "The remaining notes are on the crystal's structure and ground state.", "The gap in r²SCAN+rVV10 is typically 20 to 30% too narrow, by our tests.", "With spin–orbit coupling a gap in r²SCAN+rVV10 is usually too narrow, so it needn't be nearer the real one than the gap without."], "caution": "The crystal's structure or ground state is in some doubt; see the notes after the results.", "values": {"slope_at_300_K_meV_per_K": -0.37, "zero_point_shift_meV": -54, "shift_at_300_K_meV": -141, "change_from_0_to_300_K_meV": -87, "band_gap_at_300_K_in_r²SCAN+rVV10_eV": 1.23, "by_vibrations_at_a_fixed_lattice": {"slope_at_300_K_meV_per_K": -0.33, "zero_point_shift_meV": -44, "shift_at_300_K_meV": -124}, "by_thermal_expansion": {"slope_at_300_K_meV_per_K": -0.05, "zero_point_shift_meV": -10, "shift_at_300_K_meV": -17}, "valence_edge_at_a_fixed_lattice": {"slope_at_300_K_meV_per_K": 0.18, "zero_point_shift_meV": 26, "shift_at_300_K_meV": 69}, "conduction_edge_at_a_fixed_lattice": {"slope_at_300_K_meV_per_K": -0.14, "zero_point_shift_meV": -18, "shift_at_300_K_meV": -55}, "frohlich_coupling": {"hole": 0.8, "electron": 0.34}, "frohlich_binding_meV": {"hole": 17, "electron": 7}, "frohlich_mass_m_e": {"hole": 0.59, "electron": 0.11}, "mean_electronic_permittivity": 7.1, "mean_static_permittivity": 9.9, "mean_polar_phonon_meV": 21, "mean_phonon_meV": 14, "rms_displacement_along_one_axis_pm": {"Mg": {"0 K": 6.3, "300 K": 14.1}, "Cd": {"0 K": 4.8, "300 K": 15.0}, "Te": {"0 K": 4.3, "300 K": 12.9}}, "volume_change_in_a_learned_potential_percent": {"0 K": 0.31, "300 K": 0.52}}, "structure": {"cell": {"a": 13.013}, "sites": [["Mg", "4a", 0, 0, 0], ["Cd", "4b", 0.5, 0.5, 0.5], ["Cd", "24g", 0.0007, 0.25, 0.25], ["Te", "16e", 0.1236, 0.1236, 0.1236], ["Te", "16e", 0.625, 0.625, 0.625]], "relaxed_in": "r²SCAN+rVV10", "starting_structure": "an ordered model of a disordered alloy, made by putting other elements into a structure from the Materials Project or the Crystallography Open Database and relaxing it with the learned potential PET-OMat"}, "ground_state": {"method": "r²SCAN+rVV10", "program": "our DFT code", "energy_above_hull_meV_per_atom": 1, "band_gap_eV": 1.37, "band_gap_with_spin_orbit_eV": 1.11, "magnetic_order": "none"}, "notes_on_the_results": {"notes": ["A second learned potential, PET-MAD, gives its own expansion, likewise of a structure that it relaxed, which moves the gap by −11 meV at 0 K and −25 meV at 300 K, with a slope of −0.074 meV/K.", "Halving that mesh moves the shifts at 0 and 300 K by 18 and 7 meV, and the slope by 0.05 meV/K.", "In VASP's runs for the vibrations, the gap between the wave vectors of the ground state's edges is 1.40 eV before any shift.", "The remaining notes are on the crystal's structure and ground state.", "The ground state's band edges weren't searched for again with spin–orbit coupling, so its gap with that may be too wide."]}, "run_times": {"this_property": ["Our DFT code, r²SCAN single point (16 atoms, 4×4×4 k-mesh): 20 s on 4 vCPUs (AMD EPYC).", "Our DFT code, r²SCAN DFPT permittivity and Born charges with their ground state (16 atoms, 4×4×4 k-mesh, 4×4×4 k-mesh for the density and further k-points of its own for the field's response): 8.3 min on 4 vCPUs (Intel Xeon Platinum 8375C).", "The learned potential PET-OMAD, relaxation, and quasi-harmonic phonons in supercells (16-atom unit cell): 50 s on 4 vCPUs (Intel Xeon).", "Our DFT code, r²SCAN+rVV10 single point, 7 runs (16 atoms, 4×4×4 k-mesh): 17 to 23 s each on 4 vCPUs (AMD EPYC), summing to 2.3 min.", "Our DFT code, r²SCAN+rVV10 single point with band energies, 7 runs (16 atoms, 16 k-points, bands at 8 k-points): 16 to 19 s each on 4 vCPUs (AMD EPYC), summing to 2.1 min.", "The learned potential PET-MAD, relaxation, and quasi-harmonic phonons in supercells (16-atom unit cell): 69 s on 4 vCPUs (Intel Xeon)."]}}